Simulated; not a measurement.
{"formula": "SrRu2Ga3", "space_group": "Cmcm", "property": "orbital make-up of the electronic states", "method": {"name": "r²SCAN, with Löwdin's projections of the states", "program": "our DFT code", "known_error": "In our tests on 61 crystals, our DFT code and VASP agreed within 0.05 eV on a centre and 1 point on a share nine times in ten, but another choice of orbitals often changes a share by 10 to 60% of itself, and typically moves a centre by 0.1 eV, or by 0.3 for an early metal's d and 0.7 for a metal's p."}, "notes": ["Our DFT code projects the states on free atoms' orbitals, made orthogonal by Löwdin's method, and our own script averages over energy, so counts and shares are approximate.", "A shell's centre is the mean energy of the middle 80% of its filled states, over all its element's atoms, and its marks are the means around their 10% and 90% points. Its count includes its share of the bonds, so a formally empty shell has one too.", "Energies are from the Fermi level, and states are counted down to −12 eV, or −17 for Ga 4s and Ga 4p. A shell may have gaps between its marks, so its centre is a mean and needn't be a level. Weight in a distant band can pull a mark far out, and the centre too.", "Densities of states are of both spins, and are converged to about 5%, except beside narrow peaks and in dips. Those at the Fermi level are averaged over about 0.1 eV, so beside a steep edge they take in its tail.", "The rest of the states lies in shells that aren't named, such as most elements' outer s, or in no orbital, as between the atoms. Most metals' empty p shells aren't projected on, so their neighbours' counts and shares take in part of that weight.", "The empty d shell of Sr is projected on for the shares, and not for the counts.", "The d shell of Sr is wide enough to take in part of the neighbours' states, so its weight at the Fermi level can be too high."], "values": {"filled_shells": {"Ru 4d": {"electrons_per_atom": 7.5, "centre_eV": -2.03, "lower_mark_eV": -4.4, "upper_mark_eV": -0.5}, "Ga 4s": {"electrons_per_atom": 1.1, "centre_eV": -6.77, "lower_mark_eV": -8.9, "upper_mark_eV": -3.4}, "Ga 4p": {"electrons_per_atom": 2.2, "centre_eV": -3.01, "lower_mark_eV": -6.9, "upper_mark_eV": -0.7}}, "states_at_the_fermi_level_per_eV_per_atom": 0.52, "mean_states_per_eV_per_atom_in_ranges_from_the_fermi_level": {"−1.5 to 0 eV": 0.85, "−0.3 to 0 eV": 0.54, "0 to 0.3 eV": 0.55, "0 to 1.5 eV": 0.44}, "shares_at_the_fermi_level_percent": {"Ru 4d": 61, "Ga 4p": 23, "Sr 4d": 10, "Ga 4s": 2, "the rest": 5}, "states_at_the_fermi_level_per_eV_per_atom_of_its_element": {"Sr 4d": 0.3, "Ru 4d": 0.96, "Ga 4s": 0.021, "Ga 4p": 0.24}}, "structure": {"cell": {"a": 10.107, "b": 7.751, "c": 5.77}, "sites": [["Sr", "4c", 0, 0.1561, 0.25], ["Ru", "8e", 0.3007, 0, 0], ["Ga", "4c", 0, 0.5552, 0.25], ["Ga", "8g", 0.1988, 0.7757, 0.25]], "relaxed_in": "r²SCAN", "starting_structure": "a calculated one from the Open Quantum Materials Database"}, "ground_state": {"method": "r²SCAN", "program": "our DFT code", "energy_above_hull_meV_per_atom": 0, "magnetic_order": "none"}, "notes_on_the_results": {"notes": ["Within 1.5 eV of the Fermi level the density of states, per eV and atom and averaged over about 0.1 eV, is highest (1.20) at −1.25 eV. It stays above half of that from −2.38 to −0.23 eV, which reaches beyond those 1.5 eV. Within 1.5 eV of the Fermi level it is lowest (0.36) at +0.75 eV."]}, "run_times": {"this_property": ["Our DFT code, r²SCAN single point with density of states, 2 runs (12 atoms, 6×6×6 k-mesh, 1,452-point k-mesh for the density of states): 34 to 37 s each on 16 vCPUs (AMD EPYC).", "Of these, the runs added for the analysis of the shells (methods run: r²SCAN) used 9.1 vCPU-minutes.", "Of these, the runs added for the analysis of the Fermi level (methods run: r²SCAN) used 9.9 vCPU-minutes.", "A calculation may also rest on runs that weren't added for it."]}}